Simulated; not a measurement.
{"formula": "BaYAuTe2Se", "space_group": "Cmcm", "property": "spin–orbit splittings at the band edges", "method": {"name": "r²SCAN with spin–orbit coupling", "program": "dft", "known_error": "In our tests on 11 semiconductors with no atom heavier than tellurium, r²SCAN's split-off energies were typically 5% under the measured ones (in Carrier and Wei, arXiv:cond-mat/0403409), while its gaps are usually too narrow, and its spin splittings have had only one test against measurement (Sakano et al., arXiv:1205.3005)."}, "notes": ["The bands, and so the gap, were made self-consistent with spin–orbit coupling, with no atom moved.", "The crystal has an inversion, which with time reversal keeps every level twofold, so no band's spins are split.", "Coordinates of k are in the reciprocal axes of the conventional cell.", "The remaining notes are on the crystal's structure and ground state.", "Without spin–orbit coupling, a narrow gap in r²SCAN+rVV10 of a compound of Sb, Te, Hg or Tl can be too wide as well as too narrow.", "With spin–orbit coupling a gap in r²SCAN+rVV10 is usually too narrow, so it needn't be nearer the real one than the gap without."], "caution": "Some of these results are doubtful; see the notes after them.", "values": {"r²SCAN_gap_without_the_coupling_eV": 0.99, "r²SCAN_gap_with_the_coupling_eV": 0.88, "valence_top_at": "Γ", "conduction_bottom_at": "zone-boundary point k = (0, 1, 0)", "valence_spin_splitting_meV": 0, "valence_spin_splitting_coefficient_α_eV_Å": 0, "conduction_spin_splitting_meV": 0, "conduction_spin_splitting_coefficient_α_eV_Å": 0}, "structure": {"cell": {"a": 4.404, "b": 14.758, "c": 10.931}, "sites": [["Ba", "4c", 0, 0.2613, 0.25], ["Y", "4a", 0, 0, 0], ["Au", "4c", 0, 0.5304, 0.25], ["Te", "8f", 0, 0.3569, 0.5513], ["Se", "4c", 0, 0.9268, 0.25]], "relaxed_in": "r²SCAN+rVV10", "starting_structure": "a calculated one from the Open Quantum Materials Database"}, "ground_state": {"method": "r²SCAN+rVV10", "program": "dft", "energy_above_hull_meV_per_atom": 39, "magnetic_order": "none"}, "notes_on_the_results": {"notes": ["Without the coupling, the valence edge at Γ has three levels within 332 meV. With it, the second pair of levels there lies 208 meV lower than the first, and the third 560 meV lower. The closest fit to one threefold level has a split-off energy of 394 meV. That doesn't count as a value, since levels so far apart may be unrelated, and fit by chance.", "Without the coupling, the conduction edge isn't a threefold level that lies clear of the other bands, so it gets no split-off energy."]}, "run_times": {"this_property": ["r²SCAN single point, 2 runs (12 atoms): 13 s (45 k-points) and 21 s (120 k-points) on 4 vCPUs (AMD EPYC).", "r²SCAN single point with band energies (12 atoms, 80 k-points, bands at 71 k-points): 14 s on 16 vCPUs (AMD EPYC).", "r²SCAN single point with band energies (12 atoms, 80 k-points, bands at 15 k-points): 20 s on 4 vCPUs (AMD EPYC).", "r²SCAN+SOC single point with band energies (12 atoms, 40 k-points, with a search for the band edges over many further k-points): 34 s on 16 vCPUs (AMD EPYC).", "Together these used 16 vCPU-minutes."]}}